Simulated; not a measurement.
{"formula": "YTaSi", "space_group": "P4/nmm", "property": "orbital make-up of the electronic states", "method": {"name": "r²SCAN, with Löwdin's projections of the states", "program": "our DFT code", "known_error": "In our tests on 61 crystals, our DFT code and VASP agreed within 0.05 eV on a centre and 1 point on a share nine times in ten, but another choice of orbitals often changes a share by 10 to 60% of itself, and typically moves a centre by 0.1 eV, or by 0.3 for an early metal's d and 0.7 for a metal's p."}, "notes": ["Our DFT code projects the states on free atoms' orbitals, made orthogonal by Löwdin's method, and our own script averages over energy, so counts and shares are approximate.", "A shell's centre is the mean energy of the middle 80% of its filled states, over all its element's atoms, and its marks are the means around their 10% and 90% points. Its count includes its share of the bonds, so a formally empty shell has one too.", "Energies are from the Fermi level, and states are counted down to −17 eV. A shell may have gaps between its marks, so its centre is a mean and needn't be a level. Weight in a distant band can pull a mark far out, and the centre too.", "Densities of states are of both spins, and are converged to about 5%, except beside narrow peaks and in dips. Those at the Fermi level are averaged over about 0.1 eV, so beside a steep edge they take in its tail.", "The rest of the states lies in shells that aren't named, such as most elements' outer s, or in no orbital, as between the atoms. Most metals' empty p shells aren't projected on, so their neighbours' counts and shares take in part of that weight.", "The d shell of Y is wide enough to take in part of the neighbours' states, so its weight in the filled states and at the Fermi level can be too high.", "These states are calculated without spin–orbit coupling, which would split Ta 5d.", "The remaining notes are on the crystal's structure and ground state.", "r²SCAN can give a metal moments that are too large, or that the real one lacks, and can choose the wrong order."], "values": {"filled_shells": {"Y 4d": {"electrons_per_atom": 2.1, "centre_eV": -1.89, "lower_mark_eV": -6.0, "upper_mark_eV": -0.4}, "Ta 5d": {"electrons_per_atom": 4.1, "centre_eV": -2.04, "lower_mark_eV": -5.1, "upper_mark_eV": -0.6}, "Si 3p": {"electrons_per_atom": 3.1, "centre_eV": -2.67, "lower_mark_eV": -4.5, "upper_mark_eV": -1.0}}, "states_at_the_fermi_level_per_eV_per_atom": 0.33, "mean_states_per_eV_per_atom_in_ranges_from_the_fermi_level": {"−1.5 to 0 eV": 0.88, "−0.3 to 0 eV": 0.38, "0 to 0.3 eV": 0.35, "0 to 1.5 eV": 0.48}, "shares_at_the_fermi_level_percent": {"Ta 5d": 44, "Y 4d": 42, "Si 3p": 6, "the rest": 8}, "states_at_the_fermi_level_per_eV_per_atom_of_its_element": {"Y 4d": 0.41, "Ta 5d": 0.43, "Si 3p": 0.063}}, "structure": {"origin_choice": 2, "cell": {"a": 3.988, "c": 7.819}, "sites": [["Y", "2c", 0.25, 0.25, 0.3525], ["Ta", "2a", 0.75, 0.25, 0], ["Si", "2c", 0.25, 0.25, 0.7653]], "relaxed_in": "r²SCAN", "starting_structure": "a calculated one from the Open Quantum Materials Database"}, "ground_state": {"method": "r²SCAN", "program": "our DFT code", "energy_above_hull_meV_per_atom": 0, "magnetic_order": "ferromagnetic"}, "notes_on_the_results": {"notes": ["Within 1.5 eV of the Fermi level the density of states, per eV and atom and averaged over about 0.1 eV, is highest (1.44) at −1.30 eV. It stays above half of that from −1.53 to −0.43 eV, which reaches beyond those 1.5 eV. Within 1.5 eV of the Fermi level it is lowest (0.31) at +0.05 eV."]}, "run_times": {"this_property": ["Our DFT code, r²SCAN single point with density of states (6 atoms, 405 k-points, 2,601-point k-mesh for the density of states, spin-polarised): 22 s on 16 vCPUs (AMD EPYC)."]}}